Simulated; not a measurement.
{"formula": "TiOCl", "space_group": "Pmmn", "property": "infrared spectrum", "method": {"name": "r²SCAN+U+rVV10 (U = 1.4 eV on Ti), from the harmonic vibrations at Γ and the Born charges, with those charges from Berry phases, and with the electronic permittivity in HSE06", "program": "dft", "known_error": "In our tests of r²SCAN on 200 measured infrared and Raman lines of 41 crystals, half of the frequencies were within 1.6% and nine in ten within 7%, soft ones worst, but no intensity was compared with a measurement; none of those tests was on a magnet."}, "notes": ["In our tests HSE06's electronic permittivity was 5% below the measured one in MnO, and 7 to 25% below PBEsol+U's in four oxides.", "By symmetry, the optical modes are 3Ag + 3B2g + 3B3g, seen in Raman spectra alone; and 2B1u + 2B2u + 2B3u, seen in infrared spectra alone.", "Only a few kinds of bond are examined in naming a mode's motion, so it may also stretch others.", "The magnetic order has less symmetry than the atoms, and the modes are averaged over its domains, so any splitting that it causes is left out.", "The lines are at their harmonic, transverse frequencies. Stability away from Γ wasn't calculated. Intensities are areas, averaged over directions and for a mole of the formula as it's written. A relative one has the largest as 100, and is null where symmetry forbids the line. Brackets give the direction of the field that is absorbed. Only the main shares of the kinetic energy are given.", "The remaining notes are on the crystal's structure and ground state.", "r²SCAN+U+rVV10 can choose the wrong magnetic order, or give one to a crystal that really has none.", "A U can give moments to a compound with one d electron that really has none, as it does the metal SrVO₃, and VO₂, whose ions really pair."], "structure": {"origin_choice": 2, "cell": {"a": 3.414, "b": 3.774, "c": 7.973}, "sites": [["Ti", "2a", 0.25, 0.25, 0.1204], ["O", "2b", 0.25, 0.75, 0.0549], ["Cl", "2b", 0.25, 0.75, 0.6654]], "relaxed_in": "r²SCAN+U+rVV10 (U = 1.4 eV on Ti)", "starting_structure": "a measured one from the Crystallography Open Database"}, "values": {"infrared_active_lines": 6, "strongest_line_cm-1": 426, "its_intensity_km_per_mol": 1690, "total_intensity_km_per_mol": 2515, "highest_polar_longitudinal_frequency_cm-1": 781, "lines": [{"frequency_cm-1": 91, "symmetry": "B3g", "relative_intensity": null, "raman_active": true, "kinetic_energy": "Cl 100%"}, {"frequency_cm-1": 94, "symmetry": "B2u (∥ b)", "relative_intensity": 2, "raman_active": false, "kinetic_energy": "Cl 64%, Ti 30%"}, {"frequency_cm-1": 143, "symmetry": "B2g", "relative_intensity": null, "raman_active": true, "kinetic_energy": "Cl 57%, Ti 43%"}, {"frequency_cm-1": 201, "symmetry": "Ag", "relative_intensity": null, "raman_active": true, "kinetic_energy": "Cl 68%, Ti 32%"}, {"frequency_cm-1": 218, "symmetry": "B3g", "relative_intensity": null, "raman_active": true, "kinetic_energy": "Ti 97%"}, {"frequency_cm-1": 258, "symmetry": "B3u (∥ a)", "relative_intensity": 0, "raman_active": false, "kinetic_energy": "Cl 54%, O 38%"}, {"frequency_cm-1": 281, "symmetry": "B3u (∥ a)", "relative_intensity": 33, "raman_active": false, "kinetic_energy": "O 46%, Ti 44%", "motion": "stretches Ti–O"}, {"frequency_cm-1": 291, "symmetry": "B2g", "relative_intensity": null, "raman_active": true, "kinetic_energy": "Ti 57%, Cl 43%"}, {"frequency_cm-1": 325, "symmetry": "B1u (∥ c)", "relative_intensity": 2, "raman_active": false, "kinetic_energy": "Cl 64%, Ti 24%"}, {"frequency_cm-1": 351, "symmetry": "Ag", "relative_intensity": null, "raman_active": true, "kinetic_energy": "O 79%", "motion": "stretches Ti–O"}, {"frequency_cm-1": 420, "symmetry": "B2g", "relative_intensity": null, "raman_active": true, "kinetic_energy": "O 100%", "motion": "stretches Ti–O"}, {"frequency_cm-1": 424, "symmetry": "Ag", "relative_intensity": null, "raman_active": true, "kinetic_energy": "Ti 55%, Cl 24%, O 21%"}, {"frequency_cm-1": 426, "symmetry": "B2u (∥ b)", "relative_intensity": 100, "raman_active": false, "kinetic_energy": "O 78%, Ti 22%", "motion": "stretches Ti–O"}, {"frequency_cm-1": 488, "symmetry": "B1u (∥ c)", "relative_intensity": 12, "raman_active": false, "kinetic_energy": "O 72%, Ti 28%", "motion": "stretches Ti–O"}, {"frequency_cm-1": 598, "symmetry": "B3g", "relative_intensity": null, "raman_active": true, "kinetic_energy": "O 97%", "motion": "stretches Ti–O"}]}, "ground_state": {"method": "r²SCAN+U+rVV10", "program": "dft", "energy_above_hull_meV_per_atom": 0, "magnetic_order": "antiferromagnetic"}, "notes_on_the_results": {"notes": ["The Born charges, as means over directions and each element's atoms, are 3.57 for Ti, −2.60 for O and −0.98 for Cl. A line's dipole needn't follow from the mean Born charges, since their principal values run from 2.28 to 4.97 for Ti, from −4.47 to −1.31 for O and from −1.46 to −0.50 for Cl."]}, "run_times": {"this_property": ["r²SCAN+U+rVV10 finite-difference Γ-point phonons with their ground state (12 atoms, 96 k-points, spin-polarised): 8.4 min on 16 vCPUs (Intel Xeon).", "r²SCAN+U+rVV10 single point with Berry-phase polarisation, 19 runs (12 atoms, 300 k-points, spin-polarised): 15 s to 1.9 min each on 16 vCPUs (Intel Xeon), summing to 17 min.", "HSE06 single point (12 atoms, 48 k-points, spin-polarised): 7.7 min on 16 vCPUs (Intel Xeon).", "HSE06 DFPT permittivity and Born charges with their ground state (12 atoms, 48 k-points, further k-points of its own for the field's response, spin-polarised): 7.5 min on 32 vCPUs (Intel Xeon).", "Together these used 13 vCPU-hours."]}}